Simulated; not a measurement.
{"formula": "AgCrZrS4", "space_group": "P2", "property": "refractive index and optical absorption", "method": {"name": "r²SCAN by independent particles, moved to HSE06's gap, without excitons, local fields, phonons or spin–orbit coupling", "program": "dft", "known_error": "We have no test on magnets, and in our tests on 54 other crystals with direct gaps over 1.2 eV, it missed the refractive index measured below the gap by 3% on average."}, "notes": ["In a magnet one shift for all transitions is crude, and those within an ion's own shell, which colour many such crystals, are missing.", "HSE06 can open a false gap in a magnetic chalcogenide, pnictide or intermetallic compound of V, Cr, Fe, Co or Ni that is really a metal, or make a real gap far too wide: in one of our tests three times the measured one.", "The onsets share the error of HSE06's gap. In our tests on 44 magnetic insulators of 3d metals, HSE06 missed the measured gap, mostly an edge of absorption, by 0.7 eV on average, and was usually too wide.", "The remaining notes are on the crystal's structure and ground state.", "r²SCAN can choose the wrong magnetic order, or give one to a crystal that really has none."], "caution": "Some of these results are doubtful; see the notes after them.", "structure": {"cell": {"a": 6.195, "b": 7.175, "c": 6.522, "beta": 95.22}, "sites": [["Ag", "1a", 0, 0, 0], ["Ag", "1a", 0, 0.4361, 0], ["Cr", "1b", 0, 0.0223, 0.5], ["Cr", "1d", 0.5, 0.2767, 0.5], ["Zr", "1b", 0, 0.5117, 0.5], ["Zr", "1d", 0.5, 0.7869, 0.5], ["S", "2e", 0.1789, 0.7804, 0.7224], ["S", "2e", 0.1982, 0.2585, 0.7137], ["S", "2e", 0.3048, 0.0393, 0.2905], ["S", "2e", 0.3225, 0.517, 0.2795]], "relaxed_in": "r²SCAN", "starting_structure": "a calculated one from the Alexandria database"}, "values": {"refractive_index_at_long_wavelengths": 2.93, "electronic_permittivity": 8.56, "refractive_index_at_589_nm": 3.56, "refractive_index_at_589_nm_by_polarisation": {"at 20° from c": 3.32, "along b": 3.54, "at 14° from a": 3.8}, "birefringence_at_long_wavelengths": 0.233, "birefringence_at_589_nm": 0.484, "abbe_number": null, "onset_of_direct_absorption_at_1_per_μm_eV": 2.02, "onset_above_band_gap_eV": 0.3, "onset_of_direct_absorption_at_10_per_μm_eV": 2.38, "direct_absorption_at_589_nm_per_μm": 2.4, "efficiency_of_an_ideal_solar_cell_0.5_μm_thick_by_direct_absorption_percent": 19.6}, "ground_state": {"method": "r²SCAN", "program": "dft", "energy_above_hull_meV_per_atom": 28, "magnetic_order": "antiferromagnetic"}, "notes_on_the_results": {"notes": ["Every transition is moved up by 0.64 eV, which makes the least direct gap 1.84 eV, as in HSE06. The band gap in HSE06 is 1.73 eV, and without phonons nothing is absorbed between the two.", "The transition across r²SCAN's least direct gap is weak: its Kane energy 2|p|²/m is 0.13 eV, as a mean over polarisations. The first transition at that point whose mean Kane energy is 1 eV or more lies 1.59 eV higher.", "Some polarisation reaches 1 per μm at 1.92 eV, and at 2.06 eV all of them do, a spread of 0.14 eV. The first polarisation lies at 17° from c and the last along b, 90° apart.", "Up to 9 eV, the mean ε₂, smoothed by 0.1 eV, has peaks of 9.8 at 3.0 eV and 7.8 at 5.6 eV.", "Light of 589 nm lies above the direct gap, so the index there is the real part of a complex one, which we haven't tested and which can change fast with the wavelength. The mean index rises by 0.5798 from 656 to 486 nm, for an Abbe number of 4.4, which doesn't count, since the crystal absorbs at or near those wavelengths.", "Sunlight (AM1.5G) offers 21.8 mA/cm² above the band gap of 1.73 eV, of which a film 500 nm thick on a mirror, with no reflection at its front, absorbs 15.0 by direct transitions. With only the radiative loss of a perfect absorber with that gap, a film's efficiency would be 19.6%.", "The remaining notes are on the crystal's structure and ground state.", "Another structure of this formula, one from the Materials Project in space group Imma, lies 22 meV per atom below the crystal.", "Without a U, the gap in r²SCAN of a compound with moments on an open d shell can be several times too narrow."]}, "run_times": {"this_property": ["HSE06 single point (28 atoms, 16 k-points, spin-polarised): 71 s on 32 vCPUs (Intel Xeon).", "r²SCAN single point with independent-particle optics (28 atoms, 72 k-points, 36-point k-mesh for the optics, 288 bands, k·p interpolation between the k-points, spin-polarised): 2.6 min on 16 vCPUs (Intel Xeon).", "r²SCAN single point with independent-particle optics (28 atoms, 72 k-points, 1 k-point for the optics, 80 empty bands, spin-polarised): 73 s on 16 vCPUs (Intel Xeon).", "Together these used 99 vCPU-minutes."]}}